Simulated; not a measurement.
{"formula": "Li2MnF5", "space_group": "C2/c", "property": "refractive index and optical absorption", "method": {"name": "r²SCAN+U by independent particles, moved to HSE06's gap, without excitons, local fields, phonons or spin–orbit coupling", "program": "dft", "known_error": "We have no test on magnets, and in our tests on 54 other crystals with direct gaps over 1.2 eV, it missed the refractive index measured below the gap by 3% on average."}, "notes": ["In a magnet one shift for all transitions is crude, and those within an ion's own shell, which colour many such crystals, are missing.", "The onsets share the error of HSE06's gap. In our tests on 44 magnetic insulators of 3d metals, HSE06 missed the measured gap, mostly an edge of absorption, by 0.7 eV on average, and was usually too wide.", "The remaining notes are on the crystal's structure and ground state.", "In our tests on five chlorides and bromides, the gap in r²SCAN with a U was up to 1.5 eV too narrow. We have tested no fluoride, whose gap may be several eV too narrow.", "r²SCAN+U can choose the wrong magnetic order, or give one to a crystal that really has none."], "structure": {"cell": {"a": 9.902, "b": 4.968, "c": 7.365, "beta": 112.19}, "sites": [["Li", "8f", 0.1334, 0.4908, 0.238], ["Mn", "4a", 0, 0, 0], ["F", "4e", 0, 0.7842, 0.25], ["F", "8f", 0.0852, 0.3123, 0.4531], ["F", "8f", 0.1804, 0.1485, 0.148]], "relaxed_in": "r²SCAN+U (U = 1.7 eV on Mn)", "starting_structure": "a measured one from the Crystallography Open Database"}, "values": {"refractive_index_at_long_wavelengths": 1.49, "electronic_permittivity": 2.22, "refractive_index_at_589_nm": 1.5, "refractive_index_at_589_nm_by_polarisation": {"at 7° from c": 1.45, "nearly perpendicular to the bc plane": 1.53, "along b": 1.54}, "birefringence_at_long_wavelengths": 0.083, "birefringence_at_589_nm": 0.089, "abbe_number": 53, "onset_of_direct_absorption_at_1_per_μm_eV": 4.23, "onset_above_band_gap_eV": 0.01, "onset_of_direct_absorption_at_10_per_μm_eV": 6.88, "direct_absorption_at_589_nm_per_μm": 0, "efficiency_of_an_ideal_solar_cell_0.5_μm_thick_by_direct_absorption_percent": 0.0}, "ground_state": {"method": "r²SCAN+U", "program": "dft", "energy_above_hull_meV_per_atom": 0, "magnetic_order": "antiferromagnetic"}, "notes_on_the_results": {"notes": ["Every transition is moved up by 1.86 eV, which makes the least direct gap 4.23 eV, as in HSE06. That is also its band gap, to within 0.02 eV.", "The transition across r²SCAN+U's least direct gap is weak: its Kane energy 2|p|²/m is 0.01 eV, as a mean over polarisations. That is summed over the 2 transitions within about 0.03 eV of the lowest. No transition at that point up to 3.0 eV higher has a mean Kane energy of 1 eV.", "Some polarisation reaches 1 per μm at 4.23 eV, and each has done so by 5.71 eV. But they don't all reach it at once until 6.53 eV.", "Up to 11 eV, the mean ε₂, smoothed, has peaks of 1.4 at 7.3 eV, 1.7 at 8.2 eV, 1.9 at 8.7 eV and 1.7 at 9.7 eV."]}, "run_times": {"this_property": ["HSE06 single point with band energies (32 atoms, 24 k-points, bands at 5 k-points, spin-polarised): 77 s on 16 vCPUs (AMD EPYC).", "r²SCAN+U single point with independent-particle optics, 2 runs (32 atoms, 120 k-points, spin-polarised): 1.8 min (1 k-point for the optics, 63 empty bands) and 44 min (100 empty bands) on 16 vCPUs (AMD EPYC).", "Together these used 12 vCPU-hours."]}}